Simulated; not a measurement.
{"formula": "ZnTe", "space_group": "P6_3mc", "property": "point defect", "of": {"defect": "O on Te's site"}, "method": {"name": "HSE06 supercell at one k-point, with the atoms held where r²SCAN+rVV10 left them after a search in PBEsol, and corrected for its size", "program": "VASP 6.6.1, with our DFT code for the band gap and the permittivities, and pydefect 0.10.1 for the correction", "known_error": "This sort of defect wasn't checked systematically, but donors' levels deeper than 0.1 eV were 0.3 eV from measured ones on average, and anion vacancies' 0.5 eV."}, "notes": ["Charges from +2 to −2 were calculated, in a supercell of 48 atoms whose images lie 11.1 Å apart. There, at one mean-value k-point, away from Γ, VASP relaxed 20 defect structures with PBEsol, and then, with r²SCAN+rVV10, the best at each charge that the defect held. A relaxation stops, often at its first step in the second functional, once it is predicted to gain under 4 meV more in the first or 8 meV in the second, and that gain is counted. One that runs out of steps may have up to 50 meV left. The size correction (after Kumagai and Oba) uses a static permittivity of 9.8 to 10.3 by axis.", "An electron that might trap itself beside it wasn't sought. Only the nearest neighbours are listed, so longer bonds may be left out.", "The remaining notes are on the crystal's structure and ground state.", "A real form can lie above another if it is made at high pressure or temperature. DFT can also misrank two forms, as r²SCAN puts rutile above anatase, and hcp Co above bcc.", "The gap in r²SCAN+rVV10 is typically 20 to 30% too narrow, by our tests.", "With spin–orbit coupling a gap in r²SCAN+rVV10 is usually too narrow, so it needn't be nearer the real one than the gap without."], "caution": "Some of these results are doubtful; see the notes after them.", "structure": {"cell": {"a": 4.288, "c": 7.065}, "sites": [["Zn", "2b", "1/3", "2/3", 0], ["Te", "2b", "1/3", "2/3", 0.3732]], "relaxed_in": "r²SCAN+rVV10", "starting_structure": "a measured one from the Crystallography Open Database"}, "values": {"host_band_gap_eV": 2.34, "stable_charges": [0, -1, -2], "transition_levels": [{"charges": "0/-1", "above_valence_band_eV": 1.95, "below_conduction_band_eV": 0.39}, {"charges": "-1/-2", "above_valence_band_eV": 2.16, "below_conduction_band_eV": 0.19}]}, "ground_state": {"method": "r²SCAN+rVV10", "program": "our DFT code", "energy_above_hull_meV_per_atom": 6, "magnetic_order": "none"}, "notes_on_the_results": {"notes": ["VASP then ran HSE06 on three of the defect's structures and on the perfect cell, with the atoms held. Those are the states that were stable in r²SCAN or might become so, and the hybrid hasn't tested any other charge. The valence-band top is the perfect cell's highest level, moved by r²SCAN's step from its k-point to the true top, and the gap of 2.3 eV is HSE06's by our DFT code. These values leave out spin–orbit coupling, which narrows the ground state's gap by 0.28 eV.", "As the Fermi level rises through the gap, the defect's charge goes from 0 to −1, then −2. (0/−1) lies 1.95 eV above the valence-band top and 0.39 eV below the conduction-band bottom. (−1/−2) lies 2.16 eV above the valence-band top and 0.19 eV below the conduction-band bottom. No positive state was found to be stable in the gap.", "Counting from the valence-band top, the study from r²SCAN+rVV10's energies, in the same gap, has (0/−1) at 1.75 eV; (−1/−2) at 2.00 eV.", "At a charge of 0, it has 3 Zn at 1.95 Å, where Te had 4 Zn at 2.63 Å (of which 1 Zn is now 3.69 Å away), and lies 0.5 Å off the site. At a charge of −1, with one unpaired electron and 45% of the atoms' spin on four Zn, it has 4 Zn at 2.06 Å, where Te had 4 Zn at 2.63 Å. At a charge of −2, it has 4 Zn at 1.93 to 2.29 Å, where Te had 4 Zn at 2.63 Å, and lies 0.6 Å off the site, and 2 Zn atoms have moved 0.9 to 1.0 Å towards the defect's site.", "That near the conduction-band bottom, and at so high a charge, (−1/−2) may not lie in the gap at all, given the error of the correction for the cell's size.", "The charge −1 is stable by only 0.11 eV, which is within this method's error, so it may not be stable at all.", "The remaining notes are on the crystal's structure and ground state.", "The crystal lies 6 meV per atom above another structure of this formula, a measured one (COD 1540181) in space group F-43m."]}, "run_times": {"this_property": ["Our DFT code, r²SCAN single point, 2 runs (4 atoms): 5 s (108 k-points) and 8 s (486 k-points) on 4 vCPUs (AMD EPYC).", "Our DFT code, r²SCAN single point with band energies, 3 runs (4 atoms): from 5 s (108 k-points, bands at 3 k-points) to 9 s (108 k-points, bands at 64 k-points) on 4 vCPUs (AMD EPYC), summing to 21 s.", "Our DFT code, HSE06 single point with band energies (4 atoms, 108 k-points, bands at 2 k-points): 36 s on 16 vCPUs (AMD EPYC).", "Our DFT code, r²SCAN DFPT Γ-point phonons, permittivity and Born charges with their ground state (4 atoms, 196 k-points, 600-point k-mesh for the density and further k-points of its own for the field's response): 79 s on 4 vCPUs (AMD EPYC).", "pydefect, finite-size charge corrections, 21 runs: 2 to 3 s each on 4 vCPUs (AMD EPYC), summing to 51 s.", "Its runs, timed or not, include those on the perfect crystal, and the semilocal search for the defect's structures."]}}